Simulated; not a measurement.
{"formula": "Ni2PdCu", "space_group": "P4/mmm", "property": "Bader charges", "method": {"name": "r²SCAN, with Bader's analysis of the density", "program": "our DFT code", "known_error": "In our tests on over 100 crystals, our DFT code's and VASP's mean charges of an element differed by 0.01 e in the median, and by about 0.3 e at most, in perchlorates, where our DFT code's match a calculation with all the electrons."}, "notes": ["A Bader charge is not an oxidation state: in a salt it's usually smaller, and in an alloy it also counts how the atoms share the space.", "Our own script averages the atoms' charges, and gives any maximum of the density on a bond between two like atoms of a non-metal or metalloid to those atoms.", "Electrons between the atoms, as in an electride, count as an atom's unless the density has a maximum there.", "The remaining notes are on the crystal's structure and ground state.", "r²SCAN can give a metal moments that are too large, or that the real one lacks, and can choose the wrong order."], "values": {"mean_charges_e": {"Ni": 0.12, "Pd": -0.39, "Cu": 0.15}, "mean_basin_volumes_Å3": {"Ni": 11.0, "Pd": 15.0, "Cu": 10.7}}, "structure": {"cell": {"a": 3.608, "c": 3.668}, "sites": [["Ni", "2e", 0, 0.5, 0.5], ["Pd", "1a", 0, 0, 0], ["Cu", "1c", 0.5, 0.5, 0]], "relaxed_in": "r²SCAN", "starting_structure": "a calculated one from the Alexandria database"}, "ground_state": {"method": "r²SCAN", "program": "our DFT code", "energy_above_hull_meV_per_atom": 96, "magnetic_order": "ferromagnetic"}, "run_times": {"this_property": ["Our DFT code, r²SCAN single point with Bader charges (4 atoms, 4,704 k-points, spin-polarised): 2.0 min on 4 vCPUs (Intel Xeon)."]}}